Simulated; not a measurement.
{"formula": "Sc5RhZn4", "space_group": "P4/mmm", "property": "plasma frequency and Fermi velocity", "method": {"name": "r²SCAN", "program": "The DFT code and BoltzTraP2 26.3.1", "known_error": "In our tests on 28 metals, its plasma frequencies missed the measured ones by 13% in the median and were mostly too high, most of all in the magnets Fe and FeSn, at 1.7 and 2.6 times the measured."}, "notes": ["BoltzTraP2 interpolated the bands from 759 irreducible k-points. The sums over the Fermi surface are at 300 K, without spin–orbit coupling. The plasma frequency is Drude's, unscreened. All electrons are taken to have one mean free path λ, which isn't calculated. Correlations that make electrons heavier are left out."], "values": {"plasma_frequency_eV": 4.54, "rms_fermi_velocity_1e5_m_per_s": 4.56, "resistivity_times_mean_free_path_1e-16_ohm_m2": 11.6, "lowest_plasma_frequency_eV": 4.18, "highest_plasma_frequency_eV": 4.71, "resistivity_times_mean_free_path_along_best_axis_1e-16_ohm_m2": 11.0, "resistivity_times_mean_free_path_along_worst_axis_1e-16_ohm_m2": 13.2}, "structure": {"cell": {"a": 3.298, "c": 16.616}, "sites": [["Sc", "1a", 0, 0, 0], ["Sc", "2g", 0, 0, 0.2028], ["Sc", "2g", 0, 0, 0.4062], ["Rh", "1d", 0.5, 0.5, 0.5], ["Zn", "2h", 0.5, 0.5, 0.1013], ["Zn", "2h", 0.5, 0.5, 0.3034]], "relaxed_in": "r²SCAN", "starting_structure": "a calculated one from the Alexandria database"}, "ground_state": {"method": "r²SCAN", "program": "dft", "energy_above_hull_meV_per_atom": 7, "magnetic_order": "none"}, "notes_on_the_results": {"notes": ["The plasma frequency is 4.71 eV in the ab plane and 4.18 along c, with a root mean square of 4.54. On their own k-mesh, these sums have 0.69 states per eV and atom at the Fermi level.", "The resistivity times λ is 11.0 × 10⁻¹⁶ Ω m² in the ab plane and 13.2 along c, with a harmonic mean of 11.6."]}, "run_times": {"this_property": ["r²SCAN single point with band energies (10 atoms, 288 k-points, bands at 56 k-points): 14 s on 4 vCPUs (AMD EPYC).", "r²SCAN single point with band energies, 6 runs (10 atoms, 288 k-points): from 9 s (bands at 128 k-points) to 18 s (bands at 759 k-points) on 16 vCPUs (AMD EPYC), summing to 92 s.", "BoltzTraP2, band interpolation and Boltzmann transport, 4 runs (10 atoms, 9 bands): from 7 s (56 irreducible k-points) to 11 s (759 irreducible k-points) on 4 vCPUs (AMD EPYC), summing to 32 s.", "Together these used 28 vCPU-minutes."]}}